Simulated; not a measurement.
{"formula": "Na2BeS2", "space_group": "Ibam", "property": "refractive index and optical absorption", "method": {"name": "r²SCAN by independent particles, moved to HSE06's gap, without excitons, local fields, phonons or spin–orbit coupling", "program": "dft", "known_error": "In our tests on 54 crystals with direct gaps over 1.2 eV, it missed the refractive index measured below the gap by 3% on average, while Abbe numbers were about a quarter too high, and absorption near the edge was often only half the measured."}, "notes": ["The remaining notes are on the crystal's structure and ground state.", "The gap in r²SCAN is typically 20 to 30% too narrow, by our tests."], "values": {"refractive_index_at_long_wavelengths": 1.99, "electronic_permittivity": 3.94, "refractive_index_at_589_nm": 2.04, "refractive_index_at_589_nm_by_polarisation": {"along a": 2.03, "along b": 2.02, "along c": 2.08}, "birefringence_at_long_wavelengths": 0.056, "birefringence_at_589_nm": 0.061, "abbe_number": 24, "onset_of_direct_absorption_at_1_per_μm_eV": 4.83, "onset_above_band_gap_eV": 0.2, "onset_of_direct_absorption_at_10_per_μm_eV": 5.3, "direct_absorption_at_589_nm_per_μm": 0, "efficiency_of_an_ideal_solar_cell_0.5_μm_thick_by_direct_absorption_percent": 0.0}, "structure": {"cell": {"a": 5.966, "b": 11.165, "c": 5.499}, "sites": [["Na", "8j", 0.1674, 0.3555, 0], ["Be", "4a", 0, 0, 0.25], ["S", "8j", 0.1927, 0.1047, 0]], "relaxed_in": "r²SCAN", "starting_structure": "a calculated one, made by putting other elements into a structure from the Materials Project or the Crystallography Open Database and relaxing it with the learned potential PET-OMat"}, "ground_state": {"method": "r²SCAN", "program": "dft", "energy_above_hull_meV_per_atom": 0, "magnetic_order": "none"}, "notes_on_the_results": {"notes": ["Every transition is moved up by 0.35 eV, which makes the least direct gap 4.81 eV, as in HSE06. The band gap in HSE06 is 4.64 eV, and without phonons nothing is absorbed between the two.", "The transition across r²SCAN's least direct gap, at Γ, is allowed: its Kane energy 2|p|²/m is 10.33 eV, as a mean over polarisations (11 along a, 10 along b and 9.8 along c). That is summed over the 3 transitions within about 0.03 eV of the lowest.", "The polarisations' onsets lie close together: their spread, from where one reaches 1 per μm to where all do, is 0.02 eV.", "Up to 12 eV, the mean ε₂, smoothed by 0.1 eV, has a peak of 8.3 at 7.3 eV.", "The onsets share the error of HSE06's gap. In our tests on crystals other than halides to which it gave 4 to 6 eV, HSE06 missed 14 measured band gaps by 0.4 eV on average, nearly always too narrow, and 28 edges of absorption by as much, either way."]}, "run_times": {"this_property": ["HSE06 single point with band energies (10 atoms, 32 k-points, bands at 7 k-points): 6 s on 16 vCPUs (AMD EPYC).", "r²SCAN single point with independent-particle optics (10 atoms, 96 k-points, 48-point k-mesh for the optics, 69 bands, k·p interpolation between the k-points): 54 s on 4 vCPUs (Intel Xeon).", "r²SCAN single point with independent-particle optics (10 atoms, 96 k-points, 1 k-point for the optics, 20 empty bands): 11 s on 4 vCPUs (Intel Xeon).", "Together these used 5.9 vCPU-minutes."]}}